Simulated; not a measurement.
{"formula": "BaSnF4", "space_group": "P4/nmm", "property": "point defect", "of": {"defect": "Ba vacancy"}, "method": {"name": "r²SCAN+rVV10 supercell at one k-point, searched from several starting structures in PBEsol, corrected for its size, and set against HSE06's band edges", "program": "VASP 6.6.1, with our DFT code for the band edges and the permittivity, and pydefect 0.10.1 for the correction", "known_error": "This sort of defect wasn't checked systematically, but donors' levels deeper than 0.1 eV were 0.4 eV from measured ones on average, and anion vacancies' 0.6 eV; formation energies were 0.5 eV off for Schottky and Frenkel pairs, nearly all in halides, and a like calculation of neutral oxygen vacancies was 0.8 eV off."}, "notes": ["Charges from +2 to −2 were calculated, in a supercell of 60 atoms whose images lie 9.6 Å apart. There, at one mean-value k-point, away from Γ, VASP relaxed 16 defect structures with PBEsol, and then, with r²SCAN+rVV10, the best at each charge that the defect held. A relaxation stops, often at its first step in the second functional, once it is predicted to gain under 4 meV more in the first or 8 meV in the second, and that gain is counted. One that runs out of steps may have up to 50 meV left. The size correction (after Kumagai and Oba) uses a static permittivity of 8 to 34 by axis.", "The remaining notes are on the crystal's structure and ground state.", "The gap of a halide in r²SCAN+rVV10 is typically 25 to 35% too narrow, by our tests."], "caution": "Some of these results are doubtful; see the notes after them.", "structure": {"origin_choice": 2, "cell": {"a": 4.307, "c": 10.822}, "sites": [["Ba", "2c", 0.25, 0.25, 0.1367], ["Sn", "2c", 0.25, 0.25, 0.6199], ["F", "2a", 0.75, 0.25, 0], ["F", "2c", 0.25, 0.25, 0.8116], ["F", "4f", 0.75, 0.25, 0.3186]], "relaxed_in": "r²SCAN+rVV10", "starting_structure": "a calculated one from the Materials Project"}, "values": {"stable_charges": null, "transition_levels": null, "formation_energy_with_fermi_level_at_valence_band_top_eV": null, "formation_energy_with_fermi_level_in_mid_gap_eV": null}, "ground_state": {"method": "r²SCAN+rVV10", "program": "our DFT code", "energy_above_hull_meV_per_atom": 0, "magnetic_order": "none"}, "notes_on_the_results": {"notes": ["The band edges are HSE06's, by our DFT code, 4.4 eV apart. Aligned by the mean electrostatic potential, HSE06's valence-band top lies 0.43 eV below r²SCAN+rVV10's, and its conduction-band bottom 0.19 eV above r²SCAN+rVV10's, whose gap is 3.78 eV with the supercell's settings. These values leave out spin–orbit coupling, which narrows the ground state's gap by 0.02 eV. Unless it is said below, a deep level stays put while those edges move, so its depth changes by that edge's shift.", "The defect's levels aren't settled, since at a charge of 0 and −1 the whole cell rearranged. Started from the same rearrangement, the perfect supercell gains nothing that matters in PBEsol, so the rearrangement is the defect's own, and reaches too far for this cell.", "The study goes on without counting those runs of the defect, so none of the numbers below is settled. That leaves no calculated state at a charge of 0, though one there may be stable. It may lie far lower, so any formation energy below may be far too high, and any charge beyond those that were calculated is a guess. As the Fermi level rises through the gap, the defect's charge goes from 0 to −1, then −2. (0/−1) isn't settled: at a charge of 0, a state that holds its hole may be missing. (−1/−2) lies 1.48 eV above the valence-band top and 2.92 eV below the conduction-band bottom: its hole traps itself on a single Sn (one with 5 F neighbours). That comes from the closed shell's own orbital, counted from the band edge, which avoids the self-interaction that spreads such a carrier. This level moves with that edge, so HSE06's shift is no part of its depth. It isn't known whether the defect can turn positive.", "At a charge of −2, its 12 nearest F (at first 2.61 to 3.10 Å away) move about 0.2 Å outwards. At a charge of −1 the defect has the trapped hole. 52% of its orbital is on one Sn, with 31% in all on four F nearby. The Sn's 5 bonds to F, of 2.06 to 2.27 Å, shorten by between 0.06 and 0.19 Å. The Sn moves 0.24 Å relative to those neighbours.", "Formation energy, not settled: 1.98 eV with the Fermi level in mid-gap (4.83 eV or less at the valence-band top and −2.42 eV at the conduction-band bottom), under the conditions of growth that favour the defect most, with a chemical potential, counted from the element at 0 K, of −5.95 eV for Ba, in equilibrium with solid SnF₂ from the Materials Project and solid BaSnF₆ from the Materials Project. Under the conditions that favour it least, it costs 0.95 eV more. Where the energy is below zero, the defect would form until it had moved the Fermi level.", "At a charge of −1 the defect can capture an electron from the conduction-band bottom, which frees 2.92 eV. Its luminescence isn't settled, since its levels aren't, so these numbers are only for information. The atoms then move, by 3.9 amu^½ Å in mass-weighted distance, and give 1.45 eV to phonons, so the emission peaks at 1.48 eV. Of that relaxation, 0.43 eV is the correction for the cell's size, mostly for the ions' polarisation beyond it. The motion and its forces are only those within the cell. By the forces that set off that motion, the phonons' mean energy is 48 meV, and so the Huang–Rhys factor is 30. That makes the band 0.62 eV wide at half its height in the cold, and 0.73 eV at 300 K. The two states' parabolas cross 0.38 eV up, which is the classical barrier to capture without light. Any error in HSE06's gap passes into these energies.", "At a charge of +2, 0 and −1 at least one starting structure didn't settle, or rearranged the whole cell, and is left out. At a charge of 0 or above, the vacancy's holes can bond the anions around it in many ways. So further starting structures brought those anions together, or moved one towards the empty site. The most promising new structures, if any, were also relaxed in r²SCAN+rVV10, and count where it finds them clearly lower. A still lower one isn't ruled out.", "These further numbers aren't settled. States at a charge of 0 and −1 aren't counted, since the whole cell rearranged. If they are counted, then by r²SCAN+rVV10's own states, at 0, −1 and −2, without the trapped one, (0/−2) lies 1.90 eV above the valence-band top, the metastable (0/−1) lies 1.50 eV below the conduction-band bottom and the uncounted state at a charge of −1 misses being stable by 1.00 eV."]}, "run_times": {"this_property": ["Our DFT code, r²SCAN single point, 2 runs (12 atoms): 11 s (64 k-points) and 20 s (196 k-points) on 4 vCPUs (AMD EPYC).", "Our DFT code, r²SCAN single point with band energies, 5 runs (12 atoms): from 8 s (64 k-points, bands at 4 k-points) to 13 s (64 k-points, bands at 42 k-points) on 4 vCPUs (AMD EPYC), summing to 50 s.", "Our DFT code, HSE06 single point with band energies (12 atoms, 36 k-points, bands at 3 k-points): 40 s on 16 vCPUs (AMD EPYC).", "Our DFT code, r²SCAN DFPT Γ-point phonons, permittivity and Born charges with their ground state (12 atoms, 64 k-points, further k-points of its own for the field's response): 21 s on 16 vCPUs (AMD EPYC).", "pydefect, finite-size charge corrections, 14 runs: 2 to 5 s each on 4 vCPUs, summing to 48 s.", "Its runs, timed or not, include those on the perfect crystal, and any on an element, but not those behind its hull of competing phases."]}}